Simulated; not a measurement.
{"formula": "Sr2Ti6O13", "space_group": "C2/m", "property": "relaxed structure and formation energy", "method": {"name": "r²SCAN+U (U = 1.4 eV on Ti)", "program": "dft", "known_error": "On oxides and halides with a U in our tests, it missed measured formation enthalpies by 0.03 eV per atom and volumes by 1% on average. Its competing phases and elements may have used one too. Put on one zero, their energies agreed within 0.13 meV per atom in nine of ten, but about one magnetic run in fifty ended in another state."}, "notes": ["The hull is built from a list of measured and predicted phases of these elements, in the same method. Most of those were relaxed by a learned potential and then loosely by DFT, which in a few left the potential's cell as it was.", "The energies of the metals with a U, and of O₂, F₂ and Cl₂, each have a shift that is fitted to measured formation enthalpies.", "A label such as Ti1 counts that element's sites, in the structure's order.", "The formation energy is relative to fcc Sr (ferromagnetic in r²SCAN, unlike the real metal; the moments lower that metal by about 8 meV per Sr atom), Ti's fitted energy and O₂'s fitted energy.", "Our list of phases has no other structure of this formula, so none was compared.", "Its gap is called direct or indirect in the zone of the magnetic cell, which is twice as large as the crystal's primitive cell and folds its bands.", "In our tests on six oxides and oxyhalides of Ti or V with one d electron, the gap in r²SCAN with a U was 0.1 to 0.7 eV too narrow in three, but about 0.8 too wide in the three whose measured gaps are only 0.1 to 0.2 eV.", "r²SCAN+U can choose the wrong magnetic order, or give one to a crystal that really has none.", "A U can give moments to a compound with one d electron that really has none, as it does the metal SrVO₃, and VO₂, whose ions really pair."], "values": {"formation_energy_eV_per_atom": -3.329, "energy_above_hull_meV_per_atom": 16, "band_gap_eV": 0.8, "gap_is_direct": false, "least_direct_gap_eV": 0.87, "density_g_per_cm3": 4.28, "volume_Å3_per_atom": 12.39, "magnetic_order": "antiferromagnetic", "kind_of_order_is_decided_in_this_method": true, "net_moment_μB_per_formula_unit": 0.0, "dimensions_of_bonding": 3, "is_polar": false, "nearest_neighbours_Å": {"Ti–O": 1.79, "Sr–O": 2.6}, "neighbours": {"Sr": "11 O at 2.60 to 3.24 Å", "Ti1": "6 O at 1.88 to 2.12 Å [TiO₆ octahedron, uneven bonds, angles 79 to 103°]", "Ti2 and Ti3": "6 O at 1.79 to 2.19 Å [TiO₆ octahedron, uneven bonds, angles 78 to 108°]", "O1": "2 Ti at 1.88 Å (180° apart) and 4 Sr at 2.97 Å", "O2 and O3": "2 Ti (1 at 1.79 to 1.83 and 1 at 2.10 to 2.12 Å) (104° apart) and 2 Sr at 2.60 to 2.76 Å", "O4": "2 Ti at 1.86 and 1.88 Å (162° apart) and 2 Sr at 2.78 Å", "O5": "4 Ti (2 at 1.98, 1 at 2.03 and 1 at 2.19 Å) and 1 Sr at 3.24 Å", "O6": "4 Ti (2 at 2.02, 1 at 2.15 and 1 at 2.17 Å)", "O7": "3 Ti (2 at 1.95 and 1 at 2.06 Å) and 2 Sr at 2.87 and 3.09 Å"}, "shortest_distances_of_other_pairs_Å": {"Ti–Ti": 2.9, "Sr–Ti": 3.49, "Sr–Sr": 3.89}, "lowest_mixture_of_other_formulas": [{"formula": "SrTiO3", "space_group": "I4/mcm", "share_of_atoms": 0.476, "formation_energy_eV_per_atom": -3.459, "structure_is_from": "the Materials Project"}, {"formula": "Ti3O5", "space_group": "Cmc2_1", "share_of_atoms": 0.381, "formation_energy_eV_per_atom": -3.22, "structure_is_from": "our own calculations"}, {"formula": "TiO2", "space_group": "I4_1/amd", "share_of_atoms": 0.143, "formation_energy_eV_per_atom": -3.301, "structure_is_from": "the Materials Project"}], "energy_above_that_mixture_meV_per_atom": 16}, "measured": ["Measured at an unlisted temperature: a = 15.250 Å, b = 3.769 Å, c = 9.164 Å and β = 99.15° (Zeitschrift für Naturforschung B 35, 4, 1980; COD 2002232). The relaxed volume is 0.1% larger. In the measured cell, the relaxed fractional coordinates put every atom within 0.30 Å of its measured place.", "Measured: volume 12.38 Å³/atom (diffraction)."], "structure": {"cell": {"a": 14.824, "b": 3.894, "c": 9.112, "beta": 98.34}, "sites": [["Sr", "4i", 0.4514, 0, 0.2212], ["Ti", "4i", 0.1209, 0, 0.0982], ["Ti", "4i", 0.1644, 0, 0.4436], ["Ti", "4i", 0.2446, 0, 0.7746], ["O", "2a", 0, 0, 0], ["O", "4i", 0.0648, 0, 0.2995], ["O", "4i", 0.1249, 0, 0.6205], ["O", "4i", 0.1656, 0, 0.9152], ["O", "4i", 0.2362, 0, 0.2493], ["O", "4i", 0.3005, 0, 0.5692], ["O", "4i", 0.376, 0, 0.8863]], "relaxed_in": "r²SCAN+U (U = 1.4 eV on Ti)", "before_relaxation": {"source": "a measured one from the Crystallography Open Database", "space_group": "C2/m", "cell": {"a": 15.25, "b": 3.769, "c": 9.164, "beta": 99.15}, "sites": [["Sr", "4i", 0.4573, 0, 0.2533], ["Ti", "4i", 0.1142, 0, 0.0974], ["Ti", "4i", 0.1682, 0, 0.4366], ["Ti", "4i", 0.2296, 0, 0.7723], ["O", "2a", 0, 0, 0], ["O", "4i", 0.073, 0, 0.294], ["O", "4i", 0.128, 0, 0.616], ["O", "4i", 0.158, 0, 0.914], ["O", "4i", 0.238, 0, 0.243], ["O", "4i", 0.296, 0, 0.572], ["O", "4i", 0.359, 0, 0.885]]}}, "notes_on_the_results": {"notes": ["DFT reaches this structure both by itself and after a learned potential has taken the relaxation's first steps. No distortion of lower symmetry was looked for, except any that an order of spins or orbitals brings, so the crystal may be unstable against one.", "Through its 11 O, Sr shares faces with 3 Sr and 6 Ti, and corners with 2 Sr and 8 Ti. Through its 6 O, Ti1 shares faces with 4 Sr, edges with 3 Ti, and corners with 1 Sr and 4 Ti (Ti–O–Ti 162 to 180°). Through its 6 O, Ti2 shares edges with 6 Ti, and corners with 5 Sr and 2 Ti (Ti–O–Ti 149°). Through its 6 O, Ti3 shares faces with 2 Sr, edges with 5 Ti, and corners with 2 Sr and 3 Ti (Ti–O–Ti 158 to 162°).", "The Ti₃O₅ in the mixture lies 24 meV per atom below a measured form, which is in space group C2/m (COD 2310725).", "The TiO₂ in the mixture lies 8 meV per atom below its usual form, which is in space group P4_2/mnm (COD 9001681).", "Occupations of the d shells' natural orbitals, out of 1 for each spin, with U = 1.4 eV on Ti: Ti1, 0.29, 0.28, 0.25, 0.17, 0.16 in both spins; Ti2, 0.30, 0.27, 0.19 × 2, 0.17 in both spins; Ti3, majority 0.76, 0.26, 0.22, 0.15, 0.14 and minority 0.24, 0.22, 0.14, 0.13, 0.11."]}, "run_times": {"relaxation_and_ground_state": ["The learned potential PET-MAD, first guess at the structure, which DFT may not use (21 atoms): 14 s on 4 vCPUs (AMD EPYC).", "r²SCAN+U single point, 4 runs (21 atoms, spin-polarised): from 26 s (36 k-points) to 48 s (48 k-points) on 4 vCPUs (Intel Xeon), summing to 2.4 min.", "r²SCAN+U single point, 17 runs: from 7 s (21 atoms, 120 k-points, light settings) to 47 s (42 atoms, 80 k-points, spin-polarised) on 16 vCPUs (AMD EPYC), summing to 7.4 min.", "r²SCAN+U search for the lowest filling of the orbitals, 2 runs (21 atoms, 10 k-points, spin-polarised, light settings): 31 s to 2.1 min each on 4 vCPUs (AMD EPYC).", "r²SCAN+U relaxation, 3 runs (spin-polarised): from 19 s (21 atoms, 60 k-points, 6 steps) to 1.7 min (42 atoms, 48 k-points, 7 steps) on 16 vCPUs (AMD EPYC), summing to 2.8 min.", "r²SCAN+U single point, 2 runs (21 atoms, 120 k-points, spin-polarised, light settings): 21 to 99 s each on 16 vCPUs (AMD EPYC).", "r²SCAN+U single point with band energies, 2 runs (42 atoms, 80 k-points, spin-polarised): 97 s (bands at 52 k-points) and 2.6 min (bands at 153 k-points) on 16 vCPUs (AMD EPYC).", "Together these used 4.7 vCPU-hours."]}}